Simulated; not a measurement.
{"formula": "InGeF3", "space_group": "Cm", "property": "electric field gradients and quadrupole couplings", "method": {"name": "r²SCAN+rVV10", "program": "dft", "known_error": "In our tests on 74 crystals, 83 quadrupole couplings of various elements lay typically 10% from the measured ones, and within 25% four times in five, though small ones can be far off."}, "notes": ["The gradients are for atoms at rest. Vzz is the tensor's principal value of largest size. A coupling is the size of eQVzz/h, for the isotope's tabulated quadrupole moment Q (Stone, IAEA, INDC(NDS)-0833, 2021). A site's number counts its element's sites in the structure's order.", "Spin–orbit coupling is left out, which can move the gradients at and beside In. In our tests it moved some heavy elements' by next to nothing, and Bi's in Bi₂Se₃ by over half.", "The remaining notes are on the crystal's structure and ground state.", "The gap of a halide in r²SCAN+rVV10 is typically 25 to 35% too narrow, by our tests."], "caution": "The crystal's structure or ground state is in some doubt; see the notes after the results.", "values": {"sites": {"In": {"Vzz_1e21_V_per_m2": -10.2, "asymmetry": 0.39, "Vzz_axis": "at 45° to its shortest bond (to F)", "isotope": "115In", "quadrupole_coupling_size_MHz": 190, "highest_NQR_line_MHz": 31.3}, "Ge": {"Vzz_1e21_V_per_m2": -18.6, "asymmetry": 0.13, "isotope": "73Ge", "quadrupole_coupling_size_MHz": 87.9, "highest_NQR_line_MHz": 14.6}, "F1": {"Vzz_1e21_V_per_m2": 9.56, "asymmetry": 0.06}, "F2": {"Vzz_1e21_V_per_m2": 8.92, "asymmetry": 0.39}}}, "structure": {"cell": {"a": 5.735, "b": 7.451, "c": 4.587, "beta": 92.64}, "sites": [["In", "2a", 0, 0, 0], ["Ge", "2a", 0.4954, 0, 0.4392], ["F", "2a", 0.3946, 0, 0.8208], ["F", "4b", 0.2646, 0.1698, 0.3346]], "relaxed_in": "r²SCAN+rVV10", "starting_structure": "a calculated one from the Alexandria database"}, "ground_state": {"method": "r²SCAN+rVV10", "program": "dft", "energy_above_hull_meV_per_atom": 231, "magnetic_order": "none"}, "notes_on_the_results": {"notes": ["By Löwdin's projections, In's p orbital along the axis of Vzz holds 0.32 electrons, and the two across it 0.18 each on average. These counts move charge from anions to cations, so they compare only between sites with like neighbours, and to about 0.03 electron. In our tests an imbalance of under 0.2 electron followed the gradient poorly.", "The remaining notes are on the crystal's structure and ground state.", "Another structure of this formula, one built by analogy in space group P2_1/m, lies 24 meV per atom below the crystal."]}, "run_times": {"this_property": ["r²SCAN+rVV10 single point with electric field gradients (5 atoms, 392 k-points): 17 s on 4 vCPUs (AMD EPYC).", "r²SCAN+rVV10 single point (5 atoms, 392 k-points): 20 s on 4 vCPUs (AMD EPYC).", "Together these used 2.5 vCPU-minutes."]}}